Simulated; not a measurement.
{"formula": "La2CuAl", "space_group": "Imm2", "property": "relaxed structure and formation energy", "method": {"name": "r²SCAN", "program": "dft", "known_error": "On alloys and other crystals with few anions or none in our tests, it missed measured formation enthalpies by 0.05 eV per atom and volumes by 1.5% on average. Its competing phases and elements may have used any of our builds. Put on one zero, their energies agreed within 0.13 meV per atom in nine of ten, but about one magnetic run in fifty ended in another state."}, "notes": ["The hull is built from a list of measured and predicted phases of these elements, in the same method. Most of those were relaxed by a learned potential and then loosely by DFT, which in a few left the potential's cell as it was.", "In our tests the cohesive energies of 22 transition metals missed by 0.4 eV per atom on average, and a compound carries its elements' errors in proportion.", "The states at the Fermi level are averaged over about 0.1 eV.", "A label such as La1 counts that element's sites, in the structure's order.", "The formation energy is relative to double hcp La, fcc Cu and fcc Al."], "caution": "Some of these results are doubtful; see the notes after them.", "values": {"formation_energy_eV_per_atom": -0.268, "energy_above_hull_meV_per_atom": 46, "cohesive_energy_eV_per_atom": 4.1, "band_gap_eV": 0.0, "states_at_fermi_level_per_eV_per_atom": 0.82, "unenhanced_sommerfeld_coefficient_mJ_per_K2_per_mol_of_atoms": 1.93, "density_g_per_cm3": 6.19, "volume_Å3_per_atom": 24.7, "magnetic_order": "none", "dimensions_of_bonding": 3, "is_polar": true, "nearest_neighbours_Å": {"Cu–Al": 2.47, "La–Cu": 3.18, "La–Al": 3.27}, "neighbours": {"La1": "4 Cu at 3.18 Å, 6 La (2 at 3.30 and 4 at 3.68 Å) and 4 Al (2 at 3.38 and 2 at 3.58 Å)", "La2": "4 Al at 3.27 Å, 4 Cu (2 at 3.27 and 2 at 3.63 Å) and 6 La (2 at 3.30 and 4 at 3.68 Å)", "Cu": "2 Al at 2.47 Å (96° apart) and 8 La (4 at 3.18, 2 at 3.27 and 2 at 3.63 Å)", "Al": "2 Cu at 2.47 Å (96° apart) and 8 La (4 at 3.27, 2 at 3.38 and 2 at 3.58 Å)"}, "shortest_distances_of_other_pairs_Å": {"Cu–Cu": 3.68, "Al–Al": 3.68}, "lowest_mixture_of_other_formulas": [{"formula": "LaAl", "space_group": "Cmcm", "share_of_atoms": 0.5, "formation_energy_eV_per_atom": -0.466, "structure_is_from": "the Materials Project"}, {"formula": "LaCu", "space_group": "Pnma", "share_of_atoms": 0.5, "formation_energy_eV_per_atom": -0.162, "structure_is_from": "the Materials Project"}], "energy_above_that_mixture_meV_per_atom": 46}, "structure": {"cell": {"a": 3.677, "b": 5.066, "c": 10.608}, "sites": [["La", "2a", 0, 0, 0], ["La", "2b", 0, 0.5, 0.1997], ["Cu", "2a", 0, 0, 0.4446], ["Al", "2b", 0, 0.5, 0.7893]], "relaxed_in": "r²SCAN", "before_relaxation": {"source": "a calculated one from the Alexandria database", "space_group": "Imm2", "cell": {"a": 3.638, "b": 5.114, "c": 10.708}, "sites": [["La", "2a", 0, 0, 0], ["La", "2b", 0, 0.5, 0.2087], ["Cu", "2a", 0, 0, 0.4517], ["Al", "2b", 0, 0.5, 0.7902]]}}, "notes_on_the_results": {"notes": ["DFT reaches this structure both by itself and after a learned potential has taken the relaxation's first steps. No distortion of lower symmetry was looked for, except any that an order of spins or orbitals brings, so the crystal may be unstable against one.", "Another structure of this formula, one from Alexandria in space group P2_1/m, lies 19 meV per atom below the crystal. That structure has a formation energy of −0.287 eV per atom and 27.0 Å³ per atom, and is listed with 8 atoms in its primitive cell. On its own mesh of k-points, that structure's gap is zero in r²SCAN.", "No lower state came from starting with parallel or opposed spins."]}, "run_times": {"relaxation_and_ground_state": ["The learned potential PET-MAD, first guess at the structure, which DFT may not use (4 atoms): 13 s on 4 vCPUs (AMD EPYC).", "r²SCAN single point, 14 runs: from 9 s (4 atoms, 320 k-points, light settings) to 74 s (8 atoms, 160 k-points, spin-polarised, light settings) on 4 vCPUs (Intel Xeon), summing to 6.7 min.", "r²SCAN single point, 4 runs (8 atoms, 240 k-points, spin-polarised, light settings): 21 to 44 s each on 16 vCPUs (Intel Xeon), summing to 2.2 min.", "r²SCAN relaxation, 2 runs (4 atoms): 29 s (432 k-points, 7 steps) and 29 s (144 k-points, spin-polarised, 5 steps) on 4 vCPUs (Intel Xeon).", "r²SCAN relaxation, 3 runs (4 atoms, 5 steps): from 10 s (432 k-points, spin-polarised) to 29 s (2,560 k-points) on 16 vCPUs, summing to 57 s.", "r²SCAN single point with band energies (4 atoms, 480 k-points, bands at 408 k-points): 29 s on 4 vCPUs (Intel Xeon).", "Together these used 84 vCPU-minutes."]}}